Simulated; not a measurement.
{"what": "The passage of one Ta atom through monolayer h-BN with a 21.8° tilt boundary of pentagons and heptagons, with B–B bonds.", "series": ["Metals through monolayer h-BN with a 21.8° tilt boundary of pentagons and heptagons, with B–B bonds (the metal changes)", "Ta through openings in monolayer h-BN (the opening changes)"], "method": "Plane-wave PAW DFT in our DFT code, with a smooth cutoff about 510 eV, Gaussian smearing of 0.01 eV, a dipole correction and a search for lower electronic states at each minimum and top. Structures, and every value that names no other method, are from r²SCAN+rVV10 on Γ alone, at its own lattice constant. The values of HSE06+rVV10, rev-vdW-DF2, RPBE are single points at those structures, and not their own minima or saddles. HSE06's rVV10 has our DFT code's own fitted damping. RPBE has no dispersion. The periodic cell is neutral, with one guest, and the sheet free-standing, with no substrate, metal film or field. Energies are static, with no zero-point or thermal terms, and with collinear spin and no spin–orbit coupling.", "search": "The learned potential PET-MAD-S 1.6 proposed the structures: it dropped the atom on up to ten spots of each face (or of one, where they're alike) and put it at 16 random places in the sheet, all within 2.3 Å of the defect's middle, and relaxed 13 ways through, of which 1 had its minima relaxed in DFT. The minima and tops given here were then relaxed in r²SCAN+rVV10, with every atom free and the cell fixed, the tops by a climbing elastic band. The atom was also dropped into the widest channel in r²SCAN+rVV10 itself. The path is the lowest over all those hops, which may be joined through copies by symmetry. Hops that looked far lower than the highest weren't climbed. No path was tried on which the atom stays behind in place of one of the sheet's, so a lower route may exist.", "lab_check": "The barriers are unchecked, as we found no measured one for a metal's passage through a known opening. Against related measurements, mostly on supported sheets or bulk crystals, r²SCAN+rVV10 missed two of our marks. Taking a top under the free atom's energy plus 0.3 eV as passable, it gave 4 of 5 reported outcomes (3 of them inferred with DFT's help), but not the only one that was blocked, Au at bilayer silica. For K on graphene it gave a binding 46% (0.46 eV) stronger, and a height just over 7% lower, than those on graphite, against marks of 25% and 7%. It met our marks on 6 bond lengths in graphene's holes (1.2% off on average; 4 are EXAFS fits of N-doped carbon powders) and on adatoms' sites and magnetism (5 of 6 right, but not Co's site).", "known_errors": "The search can miss a lower path or minimum. A second one, with other random starts and twice the effort, moved 5 of 58 random cases' barriers by over 0.1 eV: one down by 0.4 eV (53%), and four up by 8 to 14%. Another learned potential led DFT to a barrier over 0.1 eV lower in 2 of 27 (by 4 to 5%), and to such a deeper minimum in 1 of 28 (by 7% of its binding). Cells about twice as large moved 10 barriers by 0.05 eV on average (1.5% of their mean, but 45% of the smallest), and their binding energies by up to 7%, though the cases that depend most on the k-mesh weren't among them. In 4 cases VASP, on the same structures, differed by up to 0.02 eV in the barrier (at most 8%) and up to 0.13 eV in the binding energy (29% of that one).", "definitions": "A minimum counts if the guest has pulled none of the sheet's atoms from its place and lies within 3.1 Å of the defect's axis, or else only where no other was found. A landing is the lowest such one that an atom dropped from that side relaxed into, which can lie within the sheet, or at which the proposed paths stopped at over 0.5 Å from the middle on that side, if the way from there has the same top. A barrier is the path's top over that landing, so it leaves out the energy to get away again afterwards. The binding energy is the free atom's and the empty sheet's, less that of the deepest minimum that counts, which needn't lie on the path. A height is over the sheet's middle plane, as that lies about the atom. The solid metal is bcc Ta.", "empty_sheet": {"cell": "B48N48", "unstrained_lattice_constant_A": 2.499, "faces_are_alike": false, "widest_straight_channel_radius_to_the_nuclei_A": 1.59, "buckling_A": 2.13, "cell_moment_muB": {"r²SCAN+rVV10": 0.0, "HSE06+rVV10": 0.0, "rev-vdW-DF2": 0.0, "RPBE": 0.0}, "highest_filled_and_lowest_empty_level_from_the_upper_vacuum_eV": {"r²SCAN+rVV10": [-5.38, -2.05], "HSE06+rVV10": [-5.95, -1.81]}, "about": "The cell holds two opposed boundaries, 9.7 Å apart, and its sides were relaxed before the guest came. The second has the other element's like bonds, and the levels can be its."}, "free_atom_moment_muB": {"r²SCAN+rVV10": 3.0, "HSE06+rVV10": 3.0, "rev-vdW-DF2": 3.0, "RPBE": 3.0}, "energies": {"barrier_from_above_eV": {"r²SCAN+rVV10": 2.06, "HSE06+rVV10": 1.97, "rev-vdW-DF2": 2.05, "RPBE": 2.17}, "barrier_from_below_eV": {"r²SCAN+rVV10": 2.06, "HSE06+rVV10": 1.97, "rev-vdW-DF2": 2.05, "RPBE": 2.17}, "binding_energy_eV": {"r²SCAN+rVV10": 1.88, "HSE06+rVV10": 1.6, "rev-vdW-DF2": 1.99, "RPBE": 1.51}, "top_over_the_free_atom_eV": {"r²SCAN+rVV10": 0.18, "HSE06+rVV10": 0.37, "rev-vdW-DF2": 0.07, "RPBE": 0.67}, "deepest_minimum_over_the_solid_metal_eV": {"r²SCAN+rVV10": 6.42}, "top_over_the_solid_metal_eV": {"r²SCAN+rVV10": 8.48}, "deepest_minimum_over_an_adatom_on_the_perfect_sheet_eV": {"r²SCAN+rVV10": -1.08, "HSE06+rVV10": -0.92, "rev-vdW-DF2": -1.32, "RPBE": -1.41}, "top_over_an_adatom_on_the_perfect_sheet_eV": {"r²SCAN+rVV10": 0.98, "HSE06+rVV10": 1.06, "rev-vdW-DF2": 0.73, "RPBE": 0.77}}, "agreement": {"barrier_from_above": "The 4 functionals span 0.20 eV (10% of r²SCAN+rVV10's value), and agree on the sign.", "binding_energy": "The 4 functionals span 0.48 eV (26% of r²SCAN+rVV10's value), and agree on the sign.", "top_over_the_free_atom": "The 4 functionals span 0.60 eV (333% of r²SCAN+rVV10's value), and agree on the sign."}, "rates": {"about": "log₁₀ of the passages a second of an atom at the upper landing, by Arrhenius's law with an assumed, and not calculated, attempt frequency of 10¹³ per second. It leaves out getting away on the far side, and the atom's leaving by easier ways.", "at_100_C": {"r²SCAN+rVV10": -14.8, "HSE06+rVV10": -13.6, "rev-vdW-DF2": -14.7, "RPBE": -16.3, "spread_in_decades": 2.7}, "at_400_C": {"r²SCAN+rVV10": -2.4, "HSE06+rVV10": -1.7, "rev-vdW-DF2": -2.3, "RPBE": -3.2, "spread_in_decades": 1.5}}, "landing_from_above": {"height_A": 1.39, "nearest_neighbours_A": {"N": [1.96, 2.25], "B": [2.06, 2.16, 2.46, 2.72]}, "guest_hirshfeld_moment_muB": 1.17, "guest_bader_charge_e": 1.19, "sheet_bonds_opened": ["B–N from 1.52 to 2.69 Å"], "largest_move_of_a_sheet_atom_A": 1.41, "cell_moment_muB": {"r²SCAN+rVV10": 1.0, "HSE06+rVV10": 1.0, "rev-vdW-DF2": 1.0, "RPBE": 1.0}, "highest_filled_and_lowest_empty_level_from_the_upper_vacuum_eV": {"r²SCAN+rVV10": [-3.94, -2.94], "HSE06+rVV10": [-4.24, -2.72]}}, "landing_from_below": {"height_A": -1.39, "nearest_neighbours_A": {"N": [1.96, 2.25], "B": [2.06, 2.16, 2.46, 2.72]}, "guest_hirshfeld_moment_muB": 1.17, "guest_bader_charge_e": 1.19, "sheet_bonds_opened": ["B–N from 1.52 to 2.69 Å"], "largest_move_of_a_sheet_atom_A": 2.66, "cell_moment_muB": {"r²SCAN+rVV10": 1.0, "HSE06+rVV10": 1.0, "rev-vdW-DF2": 1.0, "RPBE": 1.0}, "highest_filled_and_lowest_empty_level_from_the_upper_vacuum_eV": {"r²SCAN+rVV10": [-3.94, -2.94], "HSE06+rVV10": [-4.27, -2.74]}}, "top_of_the_path": {"height_A": 0.25, "nearest_neighbours_A": {"N": [1.95, 2.19, 2.31], "B": [2.06, 2.09, 2.14, 2.37]}, "guest_hirshfeld_moment_muB": 0.84, "guest_bader_charge_e": 1.49, "sheet_bonds_opened": ["B–N from 1.52 to 3.48 Å"], "largest_move_of_a_sheet_atom_A": 1.66, "cell_moment_muB": {"r²SCAN+rVV10": 1.0, "HSE06+rVV10": 1.0, "rev-vdW-DF2": 1.0, "RPBE": 1.0}, "highest_filled_and_lowest_empty_level_from_the_upper_vacuum_eV": {"r²SCAN+rVV10": [-3.87, -2.94], "HSE06+rVV10": [-4.27, -2.68]}, "energy_of_bending_the_sheet_alone_eV": 7.62}, "path": {"about": "From above to below, in r²SCAN+rVV10. Energies count from the landing from above, and the images' include the smearing's entropy.", "steps": [{"minimum_eV": 0.0, "height_A": 1.39, "nearest_neighbours_A": {"N": [1.96, 2.25], "B": [2.06, 2.16, 2.46, 2.72]}}, {"hop": "climbed", "top_eV": 2.06, "images_height_A": [1.39, 1.43, 1.53, 0.25, -1.21, -1.27, -1.33, -1.37, -1.39], "images_eV": [0.0, 0.15, 0.63, 2.06, 0.48, 0.45, 0.27, 0.09, 0.0], "images_cell_moment_muB": [1.0, 1.0, 1.0, 1.0, 1.0, 1.0, 1.0, 1.0, 1.0]}, {"minimum_eV": 0.0, "height_A": -1.39, "nearest_neighbours_A": {"N": [1.96, 2.25], "B": [2.06, 2.16, 2.46, 2.72]}}], "crosses_this_far_from_the_axis_A": 0.5}, "structures": {"about": "Cartesian positions in Å, from r²SCAN+rVV10, of the guest and of 24 of the sheet's atoms about its way.", "cell": [[13.252, 0.0, 0.0], [0.0, 19.331, 0.0], [0.0, 0.0, 14.0]], "empty": ["N 2.84 1.18 1.08", "B 0.93 -3.14 0.40", "B 1.44 0.83 1.02", "B 1.44 -0.83 1.02", "N 0.45 -1.79 0.70", "B 3.67 0.00 1.03", "N 2.84 -1.18 1.08", "N 2.35 -3.44 0.35", "B 3.33 -2.42 0.64", "B -0.96 -1.41 0.66", "N -3.78 -1.18 1.08", "B -3.30 -2.42 0.64", "N -1.87 -2.55 0.48", "B -2.95 0.00 1.03", "N -1.51 0.00 0.80", "N -3.78 1.18 1.08", "B -3.30 2.42 0.64", "N 0.00 -4.20 0.11", "B -1.41 -3.88 0.17", "N -1.87 2.55 0.48", "B -1.41 3.88 0.17", "N 0.45 1.79 0.70", "B -0.96 1.41 0.66", "B 0.93 3.14 0.40"], "landing_from_above": ["Ta -0.23 0.29 2.60", "N 2.90 1.19 1.21", "B 0.92 -3.23 0.46", "B 1.51 0.92 1.48", "B 1.38 -0.83 1.13", "N 0.42 -1.92 0.91", "B 3.67 0.02 0.93", "N 2.79 -1.12 0.88", "N 2.33 -3.47 0.30", "B 3.28 -2.39 0.49", "B -1.03 -1.71 0.94", "N -3.83 -1.23 0.97", "B -3.35 -2.51 0.60", "N -1.93 -2.76 0.59", "B -2.97 -0.12 1.24", "N -1.56 -0.44 1.36", "N -3.71 1.15 1.26", "B -3.27 2.51 1.11", "N -0.02 -4.29 0.14", "B -1.44 -4.03 0.18", "N -1.89 2.93 1.30", "B -1.40 4.12 0.66", "N 0.53 2.09 1.49", "B -0.89 2.11 1.88", "B 1.01 3.33 0.87"], "landing_from_below": ["Ta -0.23 -0.28 -2.60", "N 2.79 1.12 -0.87", "B 1.01 -3.33 -0.90", "B 1.38 0.84 -1.12", "B 1.51 -0.92 -1.48", "N 0.53 -2.08 -1.50", "B 3.67 -0.01 -0.93", "N 2.90 -1.19 -1.21", "N 2.41 -3.52 -0.62", "B 3.37 -2.44 -0.79", "B -0.89 -2.10 -1.90", "N -3.71 -1.15 -1.26", "B -3.27 -2.51 -1.12", "N -1.89 -2.93 -1.32", "B -2.97 0.12 -1.24", "N -1.56 0.44 -1.35", "N -3.83 1.24 -0.95", "B -3.35 2.51 -0.58", "N 0.03 -4.35 -0.56", "B -1.40 -4.12 -0.69", "N -1.93 2.76 -0.57", "B -1.44 4.03 -0.15", "N 0.42 1.92 -0.89", "B -1.03 1.72 -0.93", "B 0.92 3.23 -0.44"], "top_of_the_path": ["Ta -0.35 -0.37 0.60", "N 2.86 0.99 0.85", "B 1.01 -3.13 -0.79", "B 1.46 0.67 0.78", "B 1.51 -0.66 -0.42", "N 0.51 -1.78 -0.83", "B 3.71 0.01 0.22", "N 2.92 -0.95 -0.50", "N 2.43 -3.37 -0.70", "B 3.39 -2.28 -0.54", "B -0.93 -1.53 -0.99", "N -3.63 -1.16 0.65", "B -3.22 -2.32 -0.11", "N -1.89 -2.55 -0.72", "B -2.99 0.03 1.33", "N -1.67 0.28 1.88", "N -3.89 1.14 1.43", "B -3.39 2.47 1.42", "N 0.03 -4.19 -0.85", "B -1.39 -3.92 -0.78", "N -1.97 2.75 1.53", "B -1.46 4.02 1.11", "N 0.36 1.73 1.25", "B -1.09 1.62 1.65", "B 0.88 3.11 1.00"]}, "run_times": ["relaxation with r²SCAN+rVV10 in our DFT code (2 atoms): 4 s on 8 vCPUs (AMD EPYC).", "starting structures, relaxed by the learned potential PET-MAD-S 1.6 (96 atoms): 117 s on 4 vCPUs (AMD EPYC).", "relaxation with r²SCAN+rVV10 in our DFT code (96 atoms): 33 s on 16 vCPUs (AMD EPYC).", "r²SCAN+rVV10 relaxations in our DFT code, with searches for lower electronic states, 13 runs (96 to 97 atoms): 25 to 1,088 s each on 16 vCPUs (AMD EPYC).", "a search for resting places and paths, by the learned potential PET-MAD-S 1.6 (97 atoms): 1,297 s on 8 vCPUs (Intel Xeon).", "r²SCAN+rVV10 climbing elastic band in our DFT code, with a search for lower electronic states at its top, 4 runs (97 atoms): 1,030 to 2,160 s each on 16 vCPUs (AMD EPYC).", "single points in our DFT code, with searches for lower electronic states, by r²SCAN+rVV10, rev-vdW-DF2, RPBE, 5 runs (1 to 97 atoms): 63 to 334 s each on 16 vCPUs (AMD EPYC).", "HSE06+rVV10 single point in our DFT code, started from r²SCAN+rVV10's, with searches for lower electronic states, 5 runs (1 to 97 atoms): 18 to 26 s each on one H200.", "single points in our DFT code, with searches for lower electronic states, by r²SCAN+rVV10 (96 atoms): 121 s on 16 vCPUs (AMD EPYC).", "r²SCAN+rVV10 relaxation of the solid metal in our DFT code (1 atoms): 22 s on 8 vCPUs (AMD EPYC)."]}